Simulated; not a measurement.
{"formula": "SrZn2Sb2", "space_group": "P-3m1", "property": "Seebeck coefficient against doping and temperature", "of": {"carriers": "electrons"}, "method": {"name": "Boltzmann equation at a constant relaxation time, on r²SCAN's bands with spin–orbit coupling and without rVV10", "program": "The DFT code and BoltzTraP2 26.3.1", "known_error": "In our tests on six undoped semimetals at 300 K, it had the wrong sign in four, and missed the measured coefficients by 9 to 177 μV/K. In later tests with the DFT code on ScAs and WSi₂, whose bands overlap by over 1 eV, it had the right signs, and missed their small coefficients by up to 7 μV/K. Our only test on a doped crystal whose bands overlap by over 0.1 eV in r²SCAN was Cu₃SbSe₄, which is really a semiconductor, and there it missed measured coefficients by up to 340 μV/K."}, "notes": ["BoltzTraP2 interpolated the bands from 291 k-points that symmetry leaves distinct, and misses further points near the edges by about 3 meV.", "Each mass is that of one parabolic band with as many electrons and the same conductivity or Seebeck coefficient. Those are of the electrons alone, and count the undoped crystal's own among them.", "While one sign of carrier conducts, the coefficient depends on how the relaxation time changes with energy, and not on its length. The second set of values has scattering in proportion to the density of states, which in doped crystals missed measurements by more, nearly always falling short, and sometimes had the wrong sign. Among undoped semimetals it had the measured sign in CoSi, NbP, NbAs, TaAs and ScAs, but on r²SCAN's bands not in Fe₂VAl.", "Doping only moves the Fermi level in the static crystal's bands, which is crude at 10²¹ per cm³. Phonon drag and polarons are left out, and whether the crystal can be so doped or so heated isn't calculated."], "caution": "Some of these results are doubtful; see the notes after them.", "structure": {"cell": {"a": 4.486, "c": 7.684}, "sites": [["Sr", "1a", 0, 0, 0], ["Zn", "2d", "1/3", "2/3", 0.3669], ["Sb", "2d", "1/3", "2/3", 0.729]], "relaxed_in": "r²SCAN+rVV10", "starting_structure": "a measured one from the Crystallography Open Database"}, "values": {"net_doping_per_cm3": [1e+18, 1e+19, 1e+20, 1e+21], "seebeck_coefficient_microvolt_per_K": {"300 K": [-37, -45, -29, null], "600 K": [-41, -50, -60, null], "900 K": [-45, -52, -85, null]}, "seebeck_coefficient_with_scattering_by_density_of_states_microvolt_per_K": {"300 K": [-67, -74, -22, null], "600 K": [-84, -86, -37, null], "900 K": [-76, -75, -42, null]}, "seebeck_coefficient_by_axis_microvolt_per_K": {"a": {"300 K": [-53, -59, -29, null], "600 K": [-65, -70, -61, null], "900 K": [-71, -76, -90, null]}, "c": {"300 K": [115, 121, 5, null], "600 K": [176, 182, 70, null], "900 K": [188, 190, 91, null]}}, "conductivity_over_relaxation_time_1e18_per_ohm_m_s": {"300 K": [7.0, 7.5, 19, null], "600 K": [9.8, 10, 19, null], "900 K": [13, 13, 20, null]}, "conductivity_over_relaxation_time_by_axis_1e18_per_ohm_m_s": {"a": {"300 K": [9.5, 10, 29, null], "600 K": [13, 14, 28, null], "900 K": [17, 18, 29, null]}, "c": {"300 K": [2.1, 1.7, 0.28, null], "600 K": [2.9, 2.5, 0.64, null], "900 K": [4.0, 3.6, 1.7, null]}}, "undoped_seebeck_coefficient_microvolt_per_K": {"300 K": -36, "600 K": -40, "900 K": -44}, "undoped_seebeck_coefficient_with_scattering_by_density_of_states_microvolt_per_K": {"300 K": -66, "600 K": -84, "900 K": -76}, "undoped_seebeck_coefficient_by_axis_microvolt_per_K": {"a": {"300 K": -52, "600 K": -64, "900 K": -70}, "c": {"300 K": 114, "600 K": 175, "900 K": 188}}, "undoped_conductivity_over_relaxation_time_1e18_per_ohm_m_s": {"300 K": 7.0, "600 K": 9.7, "900 K": 13}, "undoped_conductivity_over_relaxation_time_by_axis_1e18_per_ohm_m_s": {"a": {"300 K": 9.4, "600 K": 13, "900 K": 17}, "c": {"300 K": 2.1, "600 K": 2.9, "900 K": 4.0}}, "undoped_carriers_of_each_sign_per_cm3": {"300 K": 1.9e+19, "600 K": 3.1e+19, "900 K": 4.6e+19}, "fermi_level_above_the_conduction_band_bottom_eV": {"300 K": [0.09, 0.1, 0.25, null], "600 K": [0.1, 0.11, 0.24, null], "900 K": [0.11, 0.12, 0.23, null]}, "conductivity_mass_in_electron_masses": {"300 K": [0.11, 0.12, 0.15, null], "600 K": [0.13, 0.13, 0.16, null], "900 K": [0.15, 0.15, 0.17, null]}, "seebeck_mass_in_electron_masses": {"300 K": [0.31, 0.31, 0.21, null], "600 K": [0.28, 0.28, 0.25, null], "900 K": [0.29, 0.29, 0.31, null]}, "highest_power_factor_over_relaxation_time_1e10_W_per_m_K2_s": {"300 K": 6.9, "600 K": 25, "900 K": 49}, "doping_at_that_power_factor_per_cm3": {"300 K": 6e+20, "600 K": 8e+20, "900 K": 9e+20}, "seebeck_coefficient_at_that_power_factor_microvolt_per_K": {"300 K": -32, "600 K": -54, "900 K": -74}, "overlap_of_these_bands_eV": 0.14}, "ground_state": {"method": "r²SCAN+rVV10", "program": "dft", "energy_above_hull_meV_per_atom": 0, "magnetic_order": "none"}, "notes_on_the_results": {"notes": ["The undoped crystal's own electrons and holes change the coefficient by 10 μV/K or more up to 10¹⁹ per cm³ at 300 K, up to 10¹⁹ at 600 K and up to 10²⁰ at 900 K, and the second set's often at heavier doping and lower temperature too. Those values hang on the overlap, and on giving electrons and holes the same relaxation time. r²SCAN can close a real gap. HSE06 gives these bands a gap of 0.13 eV.", "The bands have an overlap of 0.14 eV, against a gap or overlap of under 0.05 eV without spin–orbit coupling. A narrow gap or an overlap can change much with the method, and these results with it.", "Within 0.3 eV of their bottom, the conduction bands have minima at a point near k = (0, 0, 0.21) (2 valleys). Here k is in the reciprocal axes of the conventional cell. Valleys with a barrier of under 15 meV between them count as one.", "If the real crystal has a gap, even HSE06 may leave it too narrow or closed, since the structure was relaxed without one, which can move the bonds that set it.", "The undoped values hang on the overlap, and the coefficient above all on the assumption that electrons and holes have the same relaxation time.", "A null Seebeck coefficient at one doping is where the Fermi level would lie over 0.5 eV beyond the overlap, which wasn't calculated.", "The values without an axis are for grains of all orientations side by side. It can conduct under 5% as well along c as it does at best, so the coefficient there is of little use, and a few carriers of the other sign can set it.", "The highest power factor is sought among the dopings of 10¹⁷ to 10²¹ per cm³ that give the coefficient the carriers' own sign, and leave the Fermi level within 0.5 eV of the overlap. At 300, 600 and 900 K its coefficient is under 100 μV/K in size, so the carriers' own conduction of heat would leave a poor thermoelectric.", "The remaining notes are on the crystal's structure and ground state.", "Learned potentials relaxed some other structures of this formula and put them higher, and DFT didn't calculate them, so one may still be lower.", "The ground state's bands, in r²SCAN+rVV10, touch or overlap only slightly, and that functional can close a real gap."]}, "run_times": {"this_property": ["r²SCAN single point, 2 runs (5 atoms): 6 s (75 k-points) and 9 s (847 k-points) on 4 vCPUs (AMD EPYC).", "r²SCAN single point with band energies, 2 runs (5 atoms, 375 k-points): 7 s (bands at 9 k-points) and 15 s (bands at 203 k-points) on 4 vCPUs (AMD EPYC).", "r²SCAN single point with band energies (5 atoms, 375 k-points, bands at 679 k-points): 8 s on 16 vCPUs (AMD EPYC).", "r²SCAN+SOC single point with band energies, 4 runs (5 atoms, 450 k-points): from 11 s (bands at 44 k-points) to 15 s (bands at 114 k-points) on 16 vCPUs (AMD EPYC), summing to 54 s.", "BoltzTraP2, band interpolation and Boltzmann transport (5 atoms, 6 bands, 291 irreducible k-points): 26 s on 4 vCPUs (Intel Xeon).", "BoltzTraP2, band interpolation and search for valleys (5 atoms, 6 bands, 291 irreducible k-points): 22 s on 4 vCPUs (Intel Xeon).", "Together these used 22 vCPU-minutes."]}}